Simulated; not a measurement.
{"formula": "Y2RhZn", "space_group": "P2_1/m", "property": "relaxed structure and formation energy", "method": {"name": "r²SCAN", "program": "dft", "known_error": "On alloys and other crystals with few anions or none in our tests, it missed measured formation enthalpies by 0.05 eV per atom and volumes by 1.5% on average. Its competing phases and elements may have used one too. Put on one zero, their energies agreed within 0.13 meV per atom in nine of ten, but about one magnetic run in fifty ended in another state."}, "notes": ["A learned potential took the relaxation's first steps, and DFT finished it. No distortion of lower symmetry was looked for, except any that an order of spins or orbitals brings, so the crystal may be unstable against one.", "The hull is built from a list of measured and predicted phases of these elements, in the same method. Most of those were relaxed by a learned potential and then loosely by DFT, which in a few left the potential's cell as it was.", "In our tests the cohesive energies of 22 transition metals missed by 0.4 eV per atom on average, and a compound carries its elements' errors in proportion.", "The states at the Fermi level are averaged over about 0.1 eV.", "A label such as Y1 counts that element's sites, in the structure's order.", "The formation energy is relative to hcp Y (ferromagnetic in r²SCAN, unlike the real metal; the moments lower that metal by about 40 meV per Y atom), fcc Rh and hcp Zn."], "caution": "Some of these results are doubtful; see the notes after them.", "structure": {"cell": {"a": 5.648, "b": 4.371, "c": 7.732, "beta": 111.1}, "sites": [["Y", "2e", 0.2127, 0.25, 0.4363], ["Y", "2e", 0.2287, 0.25, 0.9232], ["Rh", "2e", 0.6426, 0.25, 0.2836], ["Zn", "2e", 0.6523, 0.25, 0.7861]], "relaxed_in": "r²SCAN", "before_relaxation": {"source": "a calculated one from the Alexandria database", "space_group": "P2_1/m", "cell": {"a": 5.669, "b": 4.464, "c": 7.592, "beta": 110.45}, "sites": [["Y", "2e", 0.2101, 0.25, 0.4344], ["Y", "2e", 0.2284, 0.25, 0.9245], ["Rh", "2e", 0.645, 0.25, 0.2853], ["Zn", "2e", 0.6553, 0.25, 0.786]]}}, "values": {"formation_energy_eV_per_atom": -0.641, "energy_above_hull_meV_per_atom": 8, "cohesive_energy_eV_per_atom": 4.43, "band_gap_eV": 0.0, "states_at_fermi_level_per_eV_per_atom": 0.7, "unenhanced_sommerfeld_coefficient_mJ_per_K2_per_mol_of_atoms": 1.65, "density_g_per_cm3": 6.45, "volume_Å3_per_atom": 22.26, "magnetic_order": "none", "dimensions_of_bonding": 3, "is_polar": false, "nearest_neighbours_Å": {"Rh–Zn": 2.68, "Y–Rh": 2.92, "Y–Zn": 2.94}, "neighbours": {"Y1": "3 Zn (1 at 2.94 and 2 at 3.04 Å), 4 Rh (2 at 2.98, 1 at 3.00 and 1 at 3.06 Å) and 7 Y at 3.64 to 3.74 Å", "Y2": "3 Rh (1 at 2.92 and 2 at 2.95 Å), 4 Zn (1 at 2.95, 2 at 3.03 and 1 at 3.04 Å) and 5 Y (2 at 3.60, 2 at 3.71 and 1 at 3.73 Å)", "Rh": "2 Zn at 2.68 Å and 7 Y at 2.92 to 3.06 Å", "Zn": "2 Rh at 2.68 Å and 7 Y at 2.94 to 3.04 Å"}, "lowest_mixture_of_other_formulas": [{"formula": "Y5Rh3", "space_group": "P4/ncc", "share_of_atoms": 0.545, "formation_energy_eV_per_atom": -0.737, "structure_is_by_analogy": true}, {"formula": "YZn2", "space_group": "Imma", "share_of_atoms": 0.341, "formation_energy_eV_per_atom": -0.453, "structure_is_by_analogy": true}, {"formula": "Y2Rh2Zn", "space_group": "Immm", "share_of_atoms": 0.114, "formation_energy_eV_per_atom": -0.816, "structure_is_from": "OQMD"}], "energy_above_that_mixture_meV_per_atom": 8}, "notes_on_the_results": {"notes": ["Learned potentials relaxed some other structures of this formula and put them higher, and DFT didn't calculate them, so one may still be lower. The nearest is in space group Fm-3m, and is estimated to lie about 20 meV per atom higher.", "The relaxed crystal is itself among the listed phases, one from Alexandria.", "No lower state came from starting with parallel or opposed spins."]}, "run_times": {"relaxation_and_ground_state": ["The learned potential PET-MAD, first guess at the structure, which DFT may not use (8 atoms): 13 s on 4 vCPUs (Intel Xeon).", "r²SCAN single point, 8 runs (8 atoms): from 12 s (200 k-points, light settings) to 46 s (200 k-points, spin-polarised, light settings) on 4 vCPUs (AMD EPYC), summing to 3.8 min.", "r²SCAN single point, 3 runs: from 13 s (8 atoms, 528 k-points) to 20 s (16 atoms, 100 k-points, spin-polarised, light settings) on 16 vCPUs (AMD EPYC), summing to 50 s.", "r²SCAN relaxation (8 atoms, 240 k-points, 6 steps): 16 s on 16 vCPUs (AMD EPYC).", "r²SCAN single point with band energies (8 atoms, 280 k-points, bands at 356 k-points): 16 s on 16 vCPUs (AMD EPYC).", "Together these used 38 vCPU-minutes."]}}